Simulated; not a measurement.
{"formula": "NaMnPuCl6", "space_group": "P-31c", "property": "magnetic ground state among collinear orders", "method": {"name": "r²SCAN+U (U = 1.7 eV on Mn and 1 eV on Pu)", "program": "dft", "known_error": "On oxides and halides with a U in our tests, it told rightly whether a magnet has a net moment or is an antiferromagnet in 158 of 184, missed measured ordered moments by 0.3 μB on average, and gave an order to 10 of 11 that really have none."}, "notes": ["The moments are spins alone, and a site's is that within a sphere whose radius is about 0.4 of its atom's shortest bond.", "The values with spin–orbit coupling rest on a further run, with no atom moved and the spins started along c. All the others leave it out. A small change in an actinide's spin doesn't show that the coupling matters little.", "The moments on plutonium are the spins alone, without the orbital moment, which opposes the spin and is usually as large or larger. The real moments on plutonium, and their order, may be quite different, or they may vanish. With five 5f electrons plutonium's real moment is about 1 μB at most, and with six it is zero, so a larger spin here doesn't mean a larger real moment.", "In our tests on five chlorides and bromides, the gap in r²SCAN with a U was up to 1.5 eV too narrow.", "With spin–orbit coupling a gap in r²SCAN+U is usually too narrow, so it needn't be nearer the real one than the gap without."], "caution": "Some of these results are doubtful; see the notes after them.", "structure": {"cell": {"a": 6.775, "c": 12.199}, "sites": [["Na", "2b", 0, 0, 0], ["Mn", "2c", "1/3", "2/3", 0.25], ["Pu", "2d", "2/3", "1/3", 0.25], ["Cl", "12i", 0.021, 0.36, 0.1304]], "relaxed_in": "r²SCAN+U (U = 1.7 eV on Mn and 1 eV on Pu)", "starting_structure": "a calculated one from the Alexandria database"}, "values": {"magnetic_order": "antiferromagnetic", "kind_of_order_is_decided_in_this_method": true, "net_moment_μB_per_formula_unit": 0.0, "site_moments_μB": {"Mn": [4.5, -4.5], "Pu": [4.72, -4.72], "Cl": [0.04, -0.04]}, "with_spin_orbit": {"sizes_of_spin_moments_μB": {"Mn": 4.5, "Pu": 4.56}}, "without_it_on_the_same_k_points": {"sizes_of_spin_moments_μB": {"Mn": 4.5, "Pu": 4.72}}, "list_of_orders": [{"order": "the ground state's order (spins opposed in all of the Mn–Pu pairs at 3.91 Å, all at 3.93 Å and none at 6.09 Å)", "energy_meV_per_magnetic_atom": -7.1}, {"order": "spins opposed in all of the Mn–Pu pairs at 3.91 Å, all at 3.93 Å and half at 6.09 Å", "energy_meV_per_magnetic_atom": -7.0}, {"order": "Mn opposed to Pu (spins opposed in all of the Mn–Pu pairs at 3.91 Å, all at 3.93 Å and all at 6.09 Å)", "energy_meV_per_magnetic_atom": -6.9}, {"order": "spins opposed in all of the Mn–Pu pairs at 3.91 Å, half at 3.93 Å and half at 6.09 Å", "energy_meV_per_magnetic_atom": -4.8}, {"order": "parallel spins", "energy_meV_per_magnetic_atom": 0}]}, "ground_state": {"method": "r²SCAN+U", "program": "dft", "energy_above_hull_meV_per_atom": 21}, "notes_on_the_results": {"notes": ["By their coarse meshes of k-points, the list's energies can be several meV off.", "Spins are opposed in all of the Mn–Pu pairs at 3.91 Å. The spins form alternating (100) layers, 2.0 to 3.9 Å apart.", "This is the lowest state found from 22 collinear starts. The list's distances and energies, per Mn or Pu atom, are from rougher runs with fewer k-points, on the structure relaxed from parallel spins. With the two compared states relaxed and with the full k-points, this state lies 7.3 meV per Mn or Pu atom below parallel spins. The list leaves out further states, from −4.8 up.", "An order of the f orbitals strains the crystal by up to 0.4%, which is averaged out in the structure that is given.", "The electrons with a U may settle in several states, and this is the lowest that a search found in this cell. The orbitals with a U have less symmetry than the starting structure, and the atoms were free to follow. A run that starts from free atoms' orbitals, with high parallel spins, ends instead in a metal. That lies 55 meV per atom above the lowest state that a search of the orbitals finds, with both on a starting guess that a learned potential had relaxed and DFT hadn't."]}}